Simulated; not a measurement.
{"formula": "Rb4Ce3BiS8", "space_group": "R-3m", "property": "refractive index and optical absorption", "method": {"name": "r²SCAN+rVV10 by independent particles, moved to HSE06's gap, without excitons, local fields, phonons or spin–orbit coupling", "program": "dft", "known_error": "We have no test on magnets, and in our tests on 54 other crystals with direct gaps over 1.2 eV, it missed the refractive index measured below the gap by 3% on average."}, "notes": ["Spin–orbit coupling, which is left out, splits a partly filled f shell, and may change the gap and this spectrum markedly.", "The onsets share the error of HSE06's gap. We have no test on such magnets, and in our tests on 44 magnetic insulators of 3d metals HSE06 missed the measured gap by 0.7 eV on average.", "Coordinates of k are in the reciprocal axes of the conventional cell.", "The remaining notes are on the crystal's structure and ground state.", "r²SCAN leaves the 4f electron of trivalent Ce at the Fermi level, which can make an insulator a metal. A partly filled 4f shell has several states in r²SCAN, and a calculation can end in one that is up to 0.1 eV per atom above the lowest.", "The ground state's two gaps alone don't show whether spin–orbit coupling has inverted the bands.", "With spin–orbit coupling a gap in r²SCAN+rVV10 is usually too narrow, unless the bands are inverted, so it needn't be nearer the real one than the gap without.", "r²SCAN+rVV10 can choose the wrong magnetic order, or give one to a crystal that really has none."], "caution": "Some of these results are doubtful; see the notes after them.", "values": {"refractive_index_at_long_wavelengths": 2.07, "electronic_permittivity": 4.3, "refractive_index_at_589_nm": 2.13, "refractive_index_at_589_nm_by_polarisation": {"across c": 2.17, "along c": 2.05}, "birefringence_at_long_wavelengths": 0.11, "birefringence_at_589_nm": 0.126, "abbe_number": 25, "onset_of_direct_absorption_at_1_per_μm_eV": 3.29, "onset_above_band_gap_eV": 0.11, "onset_of_direct_absorption_at_10_per_μm_eV": 5.56, "direct_absorption_at_589_nm_per_μm": 0, "efficiency_of_an_ideal_solar_cell_0.5_μm_thick_by_direct_absorption_percent": 1.7}, "structure": {"cell": {"a": 8.436, "c": 22.819}, "sites": [["Rb", "3a", 0, 0, 0], ["Rb", "9e", 0.5, 0, 0], ["Ce", "9d", 0.5, 0, 0.5], ["Bi", "3b", 0, 0, 0.5], ["S", "6c", 0, 0, 0.2331], ["S", "18h", 0.1677, 0.8323, 0.0997]], "relaxed_in": "r²SCAN+rVV10", "starting_structure": "a calculated one from the Alexandria database"}, "ground_state": {"method": "r²SCAN+rVV10", "program": "dft", "energy_above_hull_meV_per_atom": 0, "magnetic_order": "ferrimagnetic", "kind_of_order_is_decided_in_this_method": false}, "notes_on_the_results": {"notes": ["Every transition is moved up by 2.28 eV, which makes the least direct gap 3.18 eV, as in HSE06. That is also its band gap. The calculated cell is nearly 4 copies of a smaller one, whose bands it folds together, so the least direct gap here may be an indirect gap of that smaller cell.", "The transition across r²SCAN+rVV10's least direct gap, at the zone-boundary point k = (0, 0, 1.5) in this cell's folded zone, is forbidden or nearly so: its Kane energy 2|p|²/m is under 0.01 eV. The first transition at that point whose mean Kane energy is 1 eV or more lies 2.54 eV higher.", "Some polarisation reaches 1 per μm at 3.26 eV, and at 3.76 eV all of them do, a spread of 0.49 eV. By axis, it is first reached at 3.27 eV across c and 3.76 eV along c. In between, the strongest absorption falls back to 1.1 per μm, at 3.55 eV.", "Up to 10 eV, the mean ε₂, smoothed by 0.1 eV, has peaks of 0.24 at 3.9 eV, 9.9 at 6.4 eV and 6.1 at 9.0 eV.", "Sunlight (AM1.5G) offers 1.1 mA/cm² above the band gap of 3.18 eV, of which a film 500 nm thick on a mirror, with no reflection at its front, absorbs 0.7. With only the radiative loss of a perfect absorber with that gap, a film's efficiency would be 1.7%. That is as uncertain as the absorption near the edge.", "The shift exceeds the gap that it corrects, so the strength of the absorption near the edge is uncertain. Where that absorption is strong, the index is uncertain too, even at long wavelengths. In a magnet one shift for all transitions is crude, and those within an ion's own shell, which colour many such crystals, are missing. With Bi, spin–orbit coupling could lower the edge by anything from almost nothing to about 1.2 eV, and no value from this spectrum is corrected for that. If p, d or f levels of Bi form a band edge, spin–orbit coupling mixes them, which can brighten a weak or forbidden transition, though not one that parity forbids, and can shrink the spread between polarisations. r²SCAN+rVV10 misplaces the f levels of Ce, so the transitions from or to them are unreliable.", "The remaining notes are on the crystal's structure and ground state.", "The magnetic order is undecided, since the states that were compared may fill their orbitals differently.", "Beside the open 4f shell of trivalent Ce, the gap in r²SCAN+rVV10 usually opens at the 4f levels, and one of this size was typically a third of HSE06's in our tests."]}, "run_times": {"this_property": ["HSE06 single point with band energies (16 atoms, 16 k-points, bands at 3 k-points, spin-polarised): 8.3 min on 16 vCPUs (Intel Xeon).", "r²SCAN+rVV10 single point with independent-particle optics, 2 runs (16 atoms, 108 k-points, spin-polarised): 3.0 min (1 k-point for the optics, 62 empty bands) and 39 min (119 empty bands, k·p interpolation between the k-points) on 16 vCPUs (Intel Xeon).", "Together these used 13 vCPU-hours."]}}